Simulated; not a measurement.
{"formula": "Cu(C4H4N2)(SCN)", "space_group": "P2_1", "property": "point defect", "of": {"defect": "H vacancy", "site": ["H", "2a", 0.3812, 0.5738, 0.3914]}, "method": {"name": "HSE06 supercell at one k-point, with the atoms held where r²SCAN+rVV10 left them after a search in PBEsol, and corrected for its size", "program": "VASP 6.6.1, with our DFT code for the band gap and the permittivities, and pydefect 0.10.1 for the correction"}, "notes": ["The remaining notes are on the crystal's structure and ground state.", "r²SCAN+rVV10 puts Cu's and Ag's filled d levels too high, so such a compound's gap is typically 0.6 to 1.1 eV too narrow, and can close."], "caution": "Some of these results are doubtful; see the notes after them.", "values": {"host_band_gap_eV": 2.5, "stable_charges": [0, -1], "transition_levels": [{"charges": "0/-1", "above_valence_band_eV": 1.65, "below_conduction_band_eV": 0.85}]}, "structure": {"cell": {"a": 3.695, "b": 10.457, "c": 8.198, "beta": 98.17}, "sites": [["Cu", "2a", 0.2016, 0, 0.0967], ["C", "2a", 0.1078, 0.8489, 0.5483], ["C", "2a", 0.194, 0.7192, 0.5462], ["C", "2a", 0.2881, 0.2895, 0.0848], ["C", "2a", 0.3052, 0.6728, 0.404], ["C", "2a", 0.3201, 0.7581, 0.2753], ["N", "2a", 0.1264, 0.928, 0.4229], ["N", "2a", 0.2335, 0.8818, 0.2854], ["N", "2a", 0.2443, 0.1789, 0.097], ["H", "2a", 0.019, 0.893, 0.6557], ["H", "2a", 0.1707, 0.6583, 0.6508], ["H", "2a", 0.3812, 0.5738, 0.3914], ["H", "2a", 0.403, 0.7285, 0.1595], ["S", "2a", 0.3452, 0.4447, 0.0697]], "relaxed_in": "r²SCAN+rVV10", "starting_structure": "a measured one from the Crystallography Open Database"}, "ground_state": {"method": "r²SCAN+rVV10", "program": "our DFT code", "energy_above_hull_meV_per_atom": 309, "magnetic_order": "none"}, "notes_on_the_results": {"notes": ["Charges from +3 to −1 were calculated, in a supercell of 84 atoms whose images lie 9.5 Å apart. There, at one mean-value k-point, away from Γ, VASP relaxed ten defect structures with PBEsol, and then, with r²SCAN+rVV10, the best at each charge that the defect held. A relaxation stops, often at its first step in the second functional, once it is predicted to gain under 4 meV more in the first or 8 meV in the second, and that gain is counted. One that runs out of steps may have up to 50 meV left. The size correction (after Kumagai and Oba) uses a static permittivity of 4.2 to 5.2 by axis. Of two sites it is on the one that is lowest at a charge of +1, by 0.01 eV in PBEsol. Its other charges were started only there, and on another site its levels may differ. Of the four sites that H has, only three were calculated.", "VASP then ran HSE06 on two of the defect's structures and on the perfect cell, with the atoms held. Those are the states that were stable in r²SCAN or might become so, and the hybrid hasn't tested any other charge. The valence-band top is the perfect cell's highest level, moved by r²SCAN's step from its k-point to the true top, and the gap of 2.5 eV is HSE06's by our DFT code.", "As the Fermi level rises through the gap, the defect's charge goes from 0 to −1. (0/−1) lies 1.65 eV above the valence-band top and 0.85 eV below the conduction-band bottom. No positive state was found to be stable in the gap.", "Counting from the valence-band top, the study from r²SCAN+rVV10's energies, in the same gap, has (0/−1) at 1.64 eV.", "At a charge of 0, with one unpaired electron and 71% of the atoms' spin on one C, its nearest C (at first 1.08 Å away) moves about 0.05 Å inwards. At a charge of −1, its nearest C (at first 1.08 Å away) moves about 0.1 Å inwards.", "It didn't settle on every site, so a lower one may have been missed.", "HSE06 often makes so wide a gap too narrow, by a few tenths of an eV or, in the widest, by over 2 eV, so levels may lie further from one edge or both than is given, and one just inside the true gap may be missed.", "The remaining notes are on the crystal's structure and ground state.", "Its volume ends 7% smaller than in the measured structure from which it began. The calculation leaves out thermal and zero-point expansion."], "on_the_method": {"known_error": "This sort of defect wasn't checked systematically, but donors' levels deeper than 0.1 eV were 0.3 eV from measured ones on average, and anion vacancies' 0.5 eV."}}, "run_times": {"this_property": ["Our DFT code, r²SCAN single point (28 atoms, 36 k-points): 20 s on 4 vCPUs (AMD EPYC).", "Our DFT code, r²SCAN single point (28 atoms, 120 k-points): 16 s on 16 vCPUs (AMD EPYC).", "Our DFT code, r²SCAN single point with band energies, 2 runs (28 atoms, 36 k-points): 10 s (bands at 24 k-points) and 17 s (bands at 98 k-points) on 16 vCPUs (AMD EPYC).", "Our DFT code, r²SCAN single point with band energies (28 atoms, 36 k-points, bands at 10 k-points): 22 s on 4 vCPUs (AMD EPYC).", "Our DFT code, HSE06 single point with band energies (28 atoms, 56 k-points, bands at 3 k-points): 4.8 min on 16 vCPUs (AMD EPYC).", "Our DFT code, r²SCAN single point with band energies (28 atoms, 72 k-points, bands at 4 k-points): 9 s on 16 vCPUs (AMD EPYC).", "Our DFT code, r²SCAN DFPT Γ-point phonons, permittivity and Born charges with their ground state (28 atoms, 72 k-points, further k-points of its own for the field's response): 1.8 min on 16 vCPUs (AMD EPYC).", "pydefect, finite-size charge corrections, 9 runs: 2 to 3 s each on 4 vCPUs (AMD EPYC), summing to 21 s.", "Its runs, timed or not, include those on the perfect crystal, and the semilocal search for the defect's structures."]}}